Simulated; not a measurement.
{"formula": "Sr5BiNi2O10", "space_group": "I4/mmm", "property": "electric field gradients and quadrupole couplings", "method": {"name": "r²SCAN+U (U = 2.4 eV on Ni)", "program": "our DFT code", "known_error": "In our tests on 74 crystals, none a known magnet or with a U, 83 quadrupole couplings lay typically 10% from the measured ones, but small ones can be far off, and in four salts with nearly degenerate d orbitals Fe's Mössbauer splittings were mostly 1.6 to 3 times too large."}, "notes": ["The gradients are for atoms at rest. Vzz is the tensor's principal value of largest size. A coupling is the size of eQVzz/h, for the isotope's tabulated quadrupole moment Q (Stone, IAEA, INDC(NDS)-0833, 2021, and for Bi arXiv:2503.19488). A site's number counts its element's sites in the structure's order. The gradients are calculated with harder PAW data than usual, which can change the gradients at elements other than Bi by about a tenth.", "Spin–orbit coupling is left out, which can move the gradients at and beside Bi. In our tests it moved some heavy elements' by next to nothing, and Bi's in Bi₂Se₃ by over half.", "The gradient at Ni is less sure than the known error says. In our repeats of gradients over 0.3 × 10²¹ V/m² that passed our other checks, our DFT code's and VASP's sizes differed by over a quarter at 17 of 48 sites of Ni and 12 of 44 of Ir, against 4% of all others.", "The gradients are those of the magnetic state, whose order, uneven filling of the orbitals or slight distortion can give a site a gradient or an asymmetry that the structure's symmetry forbids. Where it makes a site's atoms differ, the largest is given. An NQR line leaves out the hyperfine field of that order, which would split it.", "The remaining notes are on the crystal's structure and ground state.", "r²SCAN+U can choose the wrong magnetic order, or give one to a crystal that really has none."], "caution": "The crystal's structure or ground state is in some doubt; see the notes after the results.", "structure": {"cell": {"a": 5.312, "c": 17.667}, "sites": [["Sr", "2a", 0, 0, 0], ["Sr", "8g", 0, 0.5, 0.151], ["Bi", "2b", 0, 0, 0.5], ["Ni", "4e", 0, 0, 0.2463], ["O", "4c", 0, 0.5, 0], ["O", "4e", 0, 0, 0.1353], ["O", "4e", 0, 0, 0.3751], ["O", "8f", 0.25, 0.25, 0.25]], "relaxed_in": "r²SCAN+U (U = 2.4 eV on Ni)", "starting_structure": "a calculated one from the Materials Project"}, "values": {"sites": {"Sr1": {"Vzz_1e21_V_per_m2": -5.35, "asymmetry": 0.0, "isotope": "87Sr", "quadrupole_coupling_size_MHz": 39.5, "highest_NQR_line_MHz": 6.58}, "Sr2": {"Vzz_1e21_V_per_m2": 1.54, "asymmetry": 0.58, "isotope": "87Sr", "quadrupole_coupling_size_MHz": 11.3, "highest_NQR_line_MHz": 1.84}, "Bi": {"Vzz_1e21_V_per_m2": -46.4, "asymmetry": 0.0, "Vzz_axis": "along c (towards a neighbouring O)", "isotope": "209Bi", "quadrupole_coupling_size_MHz": 473, "highest_NQR_line_MHz": 78.9}, "Ni": {"Vzz_1e21_V_per_m2": 2.93, "asymmetry": 0.0, "isotope": "61Ni", "quadrupole_coupling_size_MHz": 11.5, "highest_NQR_line_MHz": 5.74}, "O1": {"Vzz_1e21_V_per_m2": 9.94, "asymmetry": 0.18, "isotope": "17O", "quadrupole_coupling_size_MHz": 6.15, "highest_NQR_line_MHz": 1.83}, "O2": {"Vzz_1e21_V_per_m2": 10.5, "asymmetry": 0.0, "isotope": "17O", "quadrupole_coupling_size_MHz": 6.5, "highest_NQR_line_MHz": 1.95}, "O3": {"Vzz_1e21_V_per_m2": 10.6, "asymmetry": 0.0, "isotope": "17O", "quadrupole_coupling_size_MHz": 6.55, "highest_NQR_line_MHz": 1.96}, "O4": {"Vzz_1e21_V_per_m2": 16.1, "asymmetry": 0.06, "isotope": "17O", "quadrupole_coupling_size_MHz": 9.94, "highest_NQR_line_MHz": 2.98}}}, "ground_state": {"method": "r²SCAN+U", "program": "our DFT code", "energy_above_hull_meV_per_atom": 67, "magnetic_order": "ferromagnetic"}, "notes_on_the_results": {"notes": ["By Löwdin's projections, Bi's p orbital along the axis of Vzz holds 0.56 electrons, and the two across it 0.56 each on average. These counts move charge from anions to cations, so they compare only between sites with like neighbours, and to about 0.03 electron. In our tests an imbalance of under 0.2 electron followed the gradient poorly.", "At Sr1, Sr2, Ni, O1, O2, O3 and O4, a coarser mesh of k-points may change the gradient by up to a quarter, or by 0.04 × 10²¹ V/m² where it is small.", "The remaining notes are on the crystal's structure and ground state.", "The electrons with a U may settle in several states, and this is the lowest that a search found in this cell.", "The crystal comes out as a metal with its U, which suits insulators: a U favours moments, and an order of charges or orbitals that would open a gap can be missed."]}, "run_times": {"this_property": ["Our DFT code, r²SCAN+U single point with electric field gradients, 2 runs (18 atoms, spin-polarised, 800 eV cutoff): 49 s (392 k-points) and 94 s (800 k-points) on 16 vCPUs (AMD EPYC).", "Our DFT code, r²SCAN+U single point (18 atoms, 392 k-points, spin-polarised): 31 s on 16 vCPUs (AMD EPYC).", "Together these used 46 vCPU-minutes."]}}